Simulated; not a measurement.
{"formula": "CuTa2O6", "space_group": "Immm", "property": "magnetic ground state among collinear orders", "method": {"name": "r²SCAN", "program": "dft", "known_error": "On insulators without a U in our tests, it told rightly whether a magnet has a net moment or is an antiferromagnet in 124 of 135, missed measured ordered moments by 0.4 μB on average, and gave an order to 9 of 22 that really have none. Its competing phases and elements may have used any of our builds. Put on one zero, their energies agreed within 0.13 meV per atom in nine of ten, but about one magnetic run in fifty ended in another state."}, "notes": ["The moments are spins alone, and a site's is that within a sphere whose radius is about 0.4 of its atom's shortest bond.", "A label such as Cu1 counts that element's sites, in the structure's order.", "The values with spin–orbit coupling rest on a further run, with no atom moved and the spins started along c. All the others leave it out."], "caution": "Some of these results are doubtful; see the notes after them.", "values": {"magnetic_order": "antiferromagnetic", "kind_of_order_is_decided_in_this_method": true, "net_moment_μB_per_formula_unit": 0.0, "site_moments_μB": {"Cu1": [0.67, -0.67], "Cu2": [0.66, -0.66], "O2": [0.07, -0.07], "O3": [0.06, -0.06]}, "with_spin_orbit": {"sizes_of_spin_moments_μB": {"Cu": 0.66}}, "without_it_on_the_same_k_points": {"sizes_of_spin_moments_μB": {"Cu": 0.66}}, "list_of_orders": [{"order": "the ground state's order (spins opposed in all of the Cu1–Cu2 pairs at 3.78 Å, none at 5.30 Å and all of the Cu1–Cu1 pairs at 6.51 Å)", "energy_meV_per_magnetic_atom": -8.3}, {"order": "spins opposed in half of the Cu1–Cu2 pairs at 3.78 Å, half at 5.30 Å and half of the Cu1–Cu1 pairs at 6.51 Å", "energy_meV_per_magnetic_atom": -7.5}, {"order": "spins opposed in none of the Cu1–Cu2 pairs at 3.78 Å, all at 5.30 Å and all of the Cu1–Cu1 pairs at 6.51 Å", "energy_meV_per_magnetic_atom": -7.1}, {"order": "parallel spins", "energy_meV_per_magnetic_atom": 0}]}, "structure": {"cell": {"a": 7.452, "b": 7.548, "c": 7.563}, "sites": [["Cu", "2a", 0, 0, 0], ["Cu", "2c", 0.5, 0.5, 0], ["Ta", "8k", 0.25, 0.25, 0.25], ["O", "8l", 0, 0.3039, 0.206], ["O", "8m", 0.1922, 0, 0.1775], ["O", "8n", 0.313, 0.316, 0]], "relaxed_in": "r²SCAN", "starting_structure": "a calculated one from the Materials Project"}, "ground_state": {"method": "r²SCAN", "program": "dft", "energy_above_hull_meV_per_atom": 20}, "notes_on_the_results": {"notes": ["By their coarse meshes of k-points, the list's energies can be several meV off.", "Another structure of this formula, one from OQMD in space group Pmmm, lies 17 meV per atom below the crystal.", "Spins are opposed in all of the Cu1–Cu2 pairs at 3.78 Å and in none at 5.30 Å. The spins form alternating (001) layers, 3.8 Å apart.", "This is the lowest state found from 11 collinear starts. The list's distances and energies, per Cu, are from rougher runs with fewer k-points, on the structure relaxed from parallel spins. With the full k-points, and relaxed only where that promised a gain, this state lies 8.3 meV per Cu below parallel spins. Relaxing this order promised next to no gain, so its structure is the one to which the parallel start relaxed. The list leaves out further states, from −7.0 up.", "Without a U, the gap in r²SCAN of a compound with moments on an open d shell can be several times too narrow."]}}